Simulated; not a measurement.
{"formula": "LaPd3O4", "space_group": "Pm-3n", "property": "relaxed structure and formation energy", "method": {"name": "r²SCAN", "program": "dft", "known_error": "On oxides and halides in our tests, it missed measured formation enthalpies by 0.07 eV per atom and volumes by 1% on average. Its competing phases and elements may have used any of our builds. Put on one zero, their energies agreed within 0.13 meV per atom in nine of ten, but about one magnetic run in fifty ended in another state."}, "notes": ["A learned potential took the relaxation's first steps, and DFT finished it. No distortion of lower symmetry was looked for, except any that an order of spins or orbitals brings, so the crystal may be unstable against one.", "The hull is built from a list of measured and predicted phases of these elements, in the same method. Most of those were relaxed by a learned potential and then loosely by DFT, which in a few left the potential's cell as it was.", "In our tests the cohesive energies of 22 transition metals missed by 0.4 eV per atom on average, and a compound carries its elements' errors in proportion.", "The states at the Fermi level are averaged over about 0.1 eV.", "The formation energy is relative to double hcp La, fcc Pd (ferromagnetic in r²SCAN, unlike the real metal; the moments lower that metal by about 10 meV per Pd atom) and O₂ molecules.", "Our list of phases has no other structure of this formula, so none was compared."], "structure": {"cell": {"a": 5.914}, "sites": [["La", "2a", 0, 0, 0], ["Pd", "6c", 0.25, 0, 0.5], ["O", "8e", 0.25, 0.25, 0.25]], "relaxed_in": "r²SCAN", "before_relaxation": {"source": "a calculated one from the Alexandria database", "space_group": "Pm-3n", "cell": {"a": 5.97}, "sites": [["La", "2a", 0, 0, 0], ["Pd", "6c", 0.25, 0, 0.5], ["O", "8e", 0.25, 0.25, 0.25]]}}, "values": {"formation_energy_eV_per_atom": -1.54, "energy_above_hull_meV_per_atom": 31, "cohesive_energy_eV_per_atom": 4.99, "band_gap_eV": 0.0, "states_at_fermi_level_per_eV_per_atom": 0.39, "unenhanced_sommerfeld_coefficient_mJ_per_K2_per_mol_of_atoms": 0.91, "density_g_per_cm3": 8.38, "volume_Å3_per_atom": 12.93, "magnetic_order": "none", "dimensions_of_bonding": 3, "is_polar": false, "nearest_neighbours_Å": {"Pd–O": 2.09, "La–O": 2.56}, "neighbours": {"La": "8 O at 2.56 Å [LaO₈ cube]", "Pd": "4 O at 2.09 Å and 2 Pd at 2.96 Å [PdO₄ square]", "O": "3 Pd at 2.09 Å and 2 La at 2.56 Å"}, "shortest_distances_of_other_pairs_Å": {"La–Pd": 3.31}, "lowest_mixture_of_other_formulas": [{"formula": "La2Pd2O5", "space_group": "P4_2/m", "share_of_atoms": 0.562, "formation_energy_eV_per_atom": -2.401, "structure_is_from": "the Materials Project"}, {"formula": "PdO", "space_group": "P4_2/mmc", "share_of_atoms": 0.375, "formation_energy_eV_per_atom": -0.586, "structure_is_from": "the Materials Project"}, {"formula": "Pd", "share_of_atoms": 0.062}], "energy_above_that_mixture_meV_per_atom": 31}, "notes_on_the_results": {"notes": ["Through its 8 O, La shares edges with 12 Pd, and corners with 8 La. Through its 4 O, Pd shares edges with 4 La, and corners with 8 Pd (Pd–O–Pd 120°).", "The relaxed crystal is itself among the listed phases, one from Alexandria.", "Weak moments appear on a coarse mesh of k-points, but not on the finest."]}, "run_times": {"relaxation_and_ground_state": ["The learned potential PET-MAD, first guess at the structure, which DFT may not use (16 atoms): 9 s on 4 vCPUs (Intel Xeon).", "r²SCAN single point, 11 runs: from 3 s (16 atoms, 5×5×5 k-mesh, light settings) to 59 s (32 atoms, 54 k-points, spin-polarised, light settings) on 4 vCPUs, summing to 3.0 min.", "r²SCAN single point, 3 runs (spin-polarised): from 7 s (16 atoms, 500 k-points) to 10 s (32 atoms, 54 k-points, light settings) on 16 vCPUs (AMD EPYC), summing to 25 s.", "r²SCAN relaxation (16 atoms, 256 k-points, spin-polarised, 4 steps): 51 s on 4 vCPUs (Intel Xeon).", "r²SCAN relaxation (16 atoms, 256 k-points, spin-polarised, 4 steps): 4 s on one H100 GPU.", "r²SCAN single point with band energies, 2 runs (16 atoms, 256 k-points, bands at 72 k-points): 11 to 12 s each on 4 vCPUs (AMD EPYC 9R45).", "Together these used 24 vCPU-minutes and 4 s of an H100."]}}